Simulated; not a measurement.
{"step": "SiCl4* → SiCl3* + Cl*", "covered_by": "PF3*, 5 in the cell, or 3.7 a nm²", "face": "Mo₃Si(110)", "about": "Part of a network of reactions for the thermal atomic layer deposition of Mo3Si on itself. The slab was cut from the crystal at rev-vdW-DF2's lattice (a = 4.891 Å), and is 6.7 Å thick, with its lowest 44% of atoms held and Si outermost. In rev-vdW-DF2 it had the lowest surface energy of 15 endings of 5 low-index faces that aren't polar, each in its smallest cell, at chemical potentials midway between those of the film's equilibria with its two neighbouring solids. In rev-vdW-DF2's tests of this slab with Cl, CO and an adatom, a finer k-mesh than the energies' moved an energy of adsorption by up to 0.008 eV (0.5%), a wider cell (where the site was the same) by 0.005 eV (0.3%), and more held layers by 0.05 eV (3.1%), where the percentages are of those energies' mean size.", "method": "Plane-wave PAW DFT in our DFT code. rev-vdW-DF2 made the structures and vibrations, from starts that learned potentials proposed, and r²SCAN+rVV10, optB88-vdW and RPBE are single points on those structures. optB88-vdW is close kin to rev-vdW-DF2, so their agreement shows little. RPBE has no dispersion, so it binds large fragments too weakly, to the slab and to each other. A star marks what is adsorbed. Energies are electronic, with no zero-point energy unless they say so. PET-MAD ran with D3 dispersion. The slab is Mo48Si24, with its lowest 32 atoms held, in a cell of 1.35 nm² by 25 Å, with a dipole correction. Its k-mesh is 2×2 shifted for structures and 3×3 shifted for energies, which are extrapolated from a Gaussian smearing of 0.2 eV. Each energy had a search for lower electronic states. rev-vdW-DF2's also tested for a magnet, and the other methods have spin only where it found one. In a bond or a structure the slab's atoms are marked (s) and the layer's (l), and z is from the slab's highest atom under the layer alone. Atoms count as bonded within 1.22 times the sum of their covalent radii plus 0.1 Å, and hollows of different stacking aren't told apart. Wavenumbers are with the slab held still, so by the reduced mass the stretch of a bond to one of its atoms is too low, by up to about half where that atom is much the lighter. The layer is held still too, so the stretch of a heavy atom's bond to one of its light atoms can be several times too low. The layer's copies are spectators, and whatever the equation names is added to them. Every structure has that same count, which stay whole on the slab but are arranged anew, and its energy is taken against the layer alone, as its own search arranged it, which needn't be the lowest way. What is added can squeeze the spectators into the rest of a small cell, which can cost more than on a wide face at this coverage. Only a metal atom that is added, bare or in a complex, may bond to spectators, and not if one of its ligands is their like. Any other bond to one counts as another species, and so as another step. Whether such a layer would form, or last at a process's temperature, isn't tested here. Each reactant and product is at its lowest found, in a cell of its own with the whole layer. But SiCl4* was sought by landing the free molecule, so a lower form may lie behind a barrier. A path may pass through such a form, and the values still count from the given one.", "the_layer_alone_in_rev-vdW-DF2": {"copies_by_their_bonds": {"P to 1 Mo": 5}}, "search": "The learned potential PET-MAD began 18 scans and 40 guesses with the bonds half made, tried tops in 80 further arrangements of the spectators, and refined the lowest. DFT tried 2 of its lowest paths, and a lower one may exist. Moves between sites, of the spectators too, are taken to be faster than the step.", "known_errors": ["Against 15 barriers of small molecules on Ru, Rh, Ir and NiAl, derived from measurements (three are those of functionals that match molecular beams, one of them RPBE), the mean absolute error was 0.41 eV (46% of the mean size) in rev-vdW-DF2, 0.50 (55%) in r²SCAN+rVV10, 0.35 (39%) in optB88-vdW and 0.16 (18%) in RPBE. On average rev-vdW-DF2 put the 7 from the gas 0.56 eV (77%) too low, the 5 splittings on the surface 0.29 eV (31%) too low and the 3 recombinations 0.28 eV (22%) too high. In rev-vdW-DF2, 29 differences between them of over 0.2 eV (0.87 on average) were 58% off, and 86% had the right sign. So rev-vdW-DF2 missed our pass mark (0.2 eV and 25%, with differences under 50% off and 85% right in sign). RPBE met it. Trends between faces are barely tested. No measured case had a halogen, a precursor or a large ligand, or was on Mo or a silicide.", "That check is of clean faces. Among spectators only two values were checked, water's binding among O on Ru and CO's barrier to burning among O on Rh (with 0.44 of a layer, against the measured 0.5), and the mean absolute error was 0.18 eV (20% of the mean size) in rev-vdW-DF2, 0.33 (37%) in r²SCAN+rVV10, 0.18 (21%) in optB88-vdW and 0.27 (30%) in RPBE. These are too few for a pass.", "A lower arrangement may exist. A fragment that is no step's reactant has seldom had such a start.", "Of 161 random states and tops on covered faces, a search twice as long from another seed found one lower by over 0.1 eV for 29 (18%), by 1.12 eV at most, and only a higher one for 25. It found one for 1 of the 2 that had none.", "In 14 random cases with no spin in the narrower cells, VASP's r²SCAN+rVV10 gave the saddles' heights over their two ends within 0.008 eV of this program's on average (1.0% of their mean size), and 0.04 eV at worst."], "outcome": "The top is a saddle that was converged on DFT's forces, with a negative curvature along its mode. DFT relaxations from its two sides gave the structures before and after it. Those could stop at 0.05 eV/Å, so either may be a shelf and no true minimum. It's the highest point of a path of several stages, not all of which DFT followed. The reactants are still whole on both sides of this saddle, so it only changes how they're bound. ", "top_above_the_reactants_eV": {"covered": {"rev-vdW-DF2": 0.83, "r²SCAN+rVV10": 0.91, "optB88-vdW": 0.87, "RPBE": 1.65, "range": "0.82 eV, 77% of their mean size (0.08 eV without RPBE)"}, "clean": {"rev-vdW-DF2": 0.26, "r²SCAN+rVV10": 0.35, "optB88-vdW": 0.33, "RPBE": 0.62}}, "top_above_the_free_molecule_eV": {"covered": {"rev-vdW-DF2": 0.32, "r²SCAN+rVV10": 0.33, "optB88-vdW": 0.16, "RPBE": 2.05, "range": "1.89 eV, 264% of their mean size (0.17 eV without RPBE)", "signs": "agree"}, "clean": {"rev-vdW-DF2": -0.17, "r²SCAN+rVV10": -0.12, "optB88-vdW": -0.21, "RPBE": 0.92}}, "rates": {"about": "By transition-state theory, at kT/h over the highest in free energy of the top and the two sides, with no tunnelling, diffusion or count of equivalent paths. Where two fragments meet, a constant is per site, and is to be multiplied by both coverages. The adsorbate's atoms vibrate harmonically on a rigid slab, with imaginary modes and those under 50 cm⁻¹ raised to that, which understates the entropy of what is loosely bound. They leave out the layer's own vibrations and the entropy of its arrangements. The products apart have no energy here, so no rise to them is counted.", "°C": [200, 300, 400], "forward": {"rev-vdW-DF2_zero_point_change_to_the_top_eV": -0.02, "rev-vdW-DF2_prefactor_over_the_top_at_300_°C_per_s": "6.7e+11", "log10_rate_constant_per_s": {"rev-vdW-DF2": [3.2, 4.7, 5.8], "r²SCAN+rVV10": [2.4, 4.0, 5.2], "optB88-vdW": [2.8, 4.4, 5.5], "RPBE": [-5.5, -2.5, -0.3], "range": [8.7, 7.2, 6.1], "range_without_RPBE": [0.8, 0.7, 0.6]}}, "from_the_gas": {"about": "Of an ideal gas that is trapped at every collision, and then either leaves or takes this step, on 15 sites a nm². It assumes a free way to where the path begins, which may be a ready hole in the layer, so the real chance may be orders of magnitude lower.", "collisions_per_site_and_s_at_10_Pa": [6200.0, 5600.0, 5200.0], "log10_chance_per_collision_if_the_way_in_is_free": {"rev-vdW-DF2": [-7.8, -7.0, -6.5], "r²SCAN+rVV10": [-7.9, -7.1, -6.5], "optB88-vdW": [-6.1, -5.6, -5.2], "RPBE": [-26.2, -22.2, -19.4], "range": [20.1, 16.6, 14.2], "range_without_RPBE": [1.8, 1.5, 1.3]}}}, "in_rev-vdW-DF2": {"apart": {"SiCl4*": "it lies clear of the slab", "Cl*": "Cl to 1 Mo and 1 Si"}, "along_the_path": {"before": {"eV_against_the_top_on_the_structures_mesh": -0.82, "parting_Si2–Cl3_Å": 2.04, "bonded": "it lies clear of the slab"}, "top": {"eV_against_the_top_on_the_structures_mesh": 0.0, "parting_Si2–Cl3_Å": 2.24, "bonded": "Cl to 1 Mo"}, "after": {"eV_against_the_top_on_the_structures_mesh": -1.06, "parting_Si2–Cl3_Å": 2.86, "bonded": "Si to 1 Si; Cl to 1 Mo (×2)"}}, "at_the_top": {"bonds_to_the_slab_Å": {"Cl3–Mo(s)": [2.64]}, "own_bonds_Å": {"Cl1–Si2": 2.06, "Si2–Cl3": 2.24, "Si2–Cl4": 2.08, "Si2–Cl5": 2.07}, "bader_charge_e": -0.2, "bader_charges_e": {"Cl1": -0.69, "Si2": 2.52, "Cl3": -0.64, "Cl4": -0.69, "Cl5": -0.7}, "work_function_eV": {"the_layer_alone": 5.36, "with_it": 5.34}, "wavenumbers_cm-1": "119i 29 42 74 92 98 137 154 170 192 230 268 440 511 532", "to_the_nearest_spectators_Å": ["Cl5–F(l) 3.03", "Si2–F(l) 3.16", "Cl5–F(l) 3.24"], "structure_Å": "Cl1 0.00 0.00 4.80; Si2 0.63 -0.34 2.88; Cl3 -1.37 0.11 1.99; Cl4 1.88 -1.99 3.11; Cl5 1.92 1.22 2.45; Mo(s) -1.84 -0.55 -0.53; F(l) 2.76 4.10 2.90; F(l) -1.46 -2.71 2.96; F(l) 4.94 2.30 2.90"}}, "notes": ["On the clean face, the reactants are still whole on both sides of the saddle, so it only changes how they're bound.", "In RPBE the reactant lies above the free molecule at this structure, so barriers and rates from that state mean little there."], "run_times": ["a search for a fragment's layers with the learned potential PET-MAD (120 atoms): 2,661 s on 16 vCPUs (AMD EPYC).", "anneals by molecular dynamics, and relaxations with a learned potential, and not DFT (92 atoms): 115 s on one shared H100.", "relaxations with a learned potential, and not DFT (92 atoms): 2 s on one shared H100.", "rev-vdW-DF2 relaxation of a slab in our DFT code, 4 runs (92 atoms): 112 to 126 s each on 16 vCPUs (AMD EPYC).", "rev-vdW-DF2 single point on a slab in our DFT code, with a search for lower electronic states, 4 runs (92 to 97 atoms): 53 to 733 s each on 16 vCPUs (AMD EPYC, Intel Xeon).", "a search for a fragment's poses with the learned potential PET-MAD (77 atoms): 465 s on 16 vCPUs (AMD EPYC).", "a search for a step's saddles with the learned potential PET-MAD, 2 runs (77 to 97 atoms): 1,714 to 2,234 s each on 16 vCPUs (AMD EPYC).", "a search for a fragment's poses among spectators with the learned potential PET-MAD (97 atoms): 403 s on 16 vCPUs (AMD EPYC).", "rev-vdW-DF2 search for a saddle and its ends in our DFT code, with the learned potential PET-MAD choosing the steps (97 atoms): 4,139 s on 16 vCPUs (Intel Xeon).", "r²SCAN+rVV10 single point on a slab in our DFT code, with a search for lower electronic states, 2 runs (92 to 97 atoms): 255 to 469 s each on 16 vCPUs (AMD EPYC, Intel Xeon).", "optB88-vdW single point on a slab in our DFT code, with a search for lower electronic states, 2 runs (92 to 97 atoms): 87 to 302 s each on 16 vCPUs (Intel Xeon).", "RPBE single point on a slab in our DFT code, with a search for lower electronic states, 2 runs (92 to 97 atoms): 54 to 97 s each on 16 vCPUs (AMD EPYC, Intel Xeon).", "rev-vdW-DF2 force constants of an adsorbate by finite differences in our DFT code (97 atoms): 473 s on 16 vCPUs (AMD EPYC)."]}